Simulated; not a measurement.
{"formula": "Bi2O3", "space_group": "Fdd2", "property": "electric field gradients and quadrupole couplings", "method": {"name": "r²SCAN", "program": "dft", "known_error": "In our tests on 74 crystals, 83 quadrupole couplings of various elements lay typically 10% from the measured ones, and within 25% four times in five, though small ones can be far off."}, "notes": ["The gradients are for atoms at rest. Vzz is the tensor's principal value of largest size. A coupling is the size of eQVzz/h, for the isotope's tabulated quadrupole moment Q (Stone, IAEA, INDC(NDS)-0833, 2021, and for Bi arXiv:2503.19488). A site's number counts its element's sites in the structure's order. The gradients are calculated with harder PAW data than usual, which can change the gradients at elements other than Bi by about a tenth.", "Spin–orbit coupling is left out, which can move the gradients at and beside Bi. In our tests it moved some heavy elements' by next to nothing, and Bi's in Bi₂Se₃ by over half.", "The remaining notes are on the crystal's structure and ground state.", "With spin–orbit coupling a gap in r²SCAN is usually too narrow, so it needn't be nearer the real one than the gap without."], "caution": "Some of these results are doubtful; see the notes after them.", "values": {"sites": {"Bi": {"Vzz_1e21_V_per_m2": -20.1, "asymmetry": 0.24, "Vzz_axis": "at 30° to its shortest bond (to O)", "isotope": "209Bi", "quadrupole_coupling_size_MHz": 206, "highest_NQR_line_MHz": 34.1}, "O1": {"Vzz_1e21_V_per_m2": 4.4, "asymmetry": 0.38, "isotope": "17O", "quadrupole_coupling_size_MHz": 2.72, "highest_NQR_line_MHz": 0.795}, "O2": {"Vzz_1e21_V_per_m2": -3.58, "asymmetry": 0.84, "isotope": "17O", "quadrupole_coupling_size_MHz": 2.21, "highest_NQR_line_MHz": 0.601}}}, "structure": {"cell": {"a": 8.197, "b": 9.986, "c": 8.653}, "sites": [["Bi", "16b", 0.0257, 0.2089, 0], ["O", "8a", 0, 0, 0.1175], ["O", "16b", 0.0354, 0.135, 0.7618]], "relaxed_in": "r²SCAN", "starting_structure": "a calculated one from the Alexandria database"}, "ground_state": {"method": "r²SCAN", "program": "dft", "energy_above_hull_meV_per_atom": 151, "magnetic_order": "none"}, "notes_on_the_results": {"notes": ["By Löwdin's projections, Bi's p orbital along the axis of Vzz holds 0.60 electrons, and the two across it 0.55 each on average. These counts move charge from anions to cations, so they compare only between sites with like neighbours, and to about 0.03 electron. In our tests an imbalance of under 0.2 electron followed the gradient poorly.", "Where the asymmetry is near 1, Vzz's sign and axis say little.", "The remaining notes are on the crystal's structure and ground state.", "The crystal lies 151 meV per atom above another structure of this formula, a measured one (COD 1526458) in space group P2_1/c.", "Without spin–orbit coupling, a wide gap in r²SCAN of an oxide of Bi is typically within about 10% of the measured edge of absorption."]}, "run_times": {"this_property": ["r²SCAN single point with electric field gradients (10 atoms, 245 k-points, 800 eV cutoff): 51 s on 4 vCPUs (Intel Xeon).", "r²SCAN single point (10 atoms, 245 k-points): 25 s on 4 vCPUs (Intel Xeon).", "Together these used 5.1 vCPU-minutes."]}}